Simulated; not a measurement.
{"formula": "K3BeH5", "space_group": "I4/mcm", "property": "relaxed structure and formation energy", "method": {"name": "r²SCAN", "program": "dft", "known_error": "On compounds other than oxides and halides in our tests, it missed measured formation enthalpies by 0.06 eV per atom and volumes by 1.6% on average. Its competing phases and elements may have used any of our builds. Put on one zero, their energies agreed within 0.13 meV per atom in nine of ten, but about one magnetic run in fifty ended in another state."}, "notes": ["A learned potential took the relaxation's first steps, and DFT finished it. No distortion of lower symmetry was looked for, except any that an order of spins or orbitals brings, so the crystal may be unstable against one.", "The hull is built from a list of measured and predicted phases of these elements, in the same method. Most of those were relaxed by a learned potential and then loosely by DFT, which in a few left the potential's cell as it was.", "The formation energy leaves out zero-point energy, which matters with so much hydrogen.", "A label such as K1 counts that element's sites, in the structure's order.", "The formation energy is relative to bcc K, hcp Be and H₂ molecules.", "Our list of phases has no other structure of this formula, so none was compared.", "The gap in r²SCAN is typically 20 to 30% too narrow, by our tests."], "structure": {"cell": {"a": 7.312, "c": 10.653}, "sites": [["K", "4a", 0, 0, 0.25], ["K", "8h", 0.1775, 0.6775, 0], ["Be", "4b", 0, 0.5, 0.25], ["H", "4c", 0, 0, 0], ["H", "16l", 0.1146, 0.6146, 0.3305]], "relaxed_in": "r²SCAN", "before_relaxation": {"source": "a calculated one from the Alexandria database", "space_group": "I4/mcm", "cell": {"a": 7.342, "c": 10.682}, "sites": [["K", "4a", 0, 0, 0.25], ["K", "8h", 0.1778, 0.6778, 0], ["Be", "4b", 0, 0.5, 0.25], ["H", "4c", 0, 0, 0], ["H", "16l", 0.1144, 0.6144, 0.3303]]}}, "values": {"formation_energy_eV_per_atom": -0.354, "energy_above_hull_meV_per_atom": 6, "cohesive_energy_eV_per_atom": 2.36, "band_gap_eV": 4.35, "gap_is_direct": false, "least_direct_gap_eV": 4.37, "density_g_per_cm3": 1.53, "volume_Å3_per_atom": 15.82, "magnetic_order": "none", "dimensions_of_bonding": 3, "is_polar": false, "nearest_neighbours_Å": {"Be–H": 1.46, "K–H": 2.66}, "neighbours": {"K1": "10 H (2 at 2.66 and 8 at 3.06 Å)", "K2": "8 H (2 at 2.69, 2 at 2.81 and 4 at 2.83 Å)", "Be": "4 H at 1.46 Å [BeH₄ tetrahedron]", "H1": "6 K (2 at 2.66 and 4 at 2.69 Å)", "H2": "1 Be at 1.46 Å and 5 K (1 at 2.81, 2 at 2.83 and 2 at 3.06 Å)"}, "shortest_distances_of_other_pairs_Å": {"K–Be": 3.23, "K–K": 3.67}, "lowest_mixture_of_other_formulas": [{"formula": "K2BeH4", "space_group": "Pnma", "share_of_atoms": 0.778, "formation_energy_eV_per_atom": -0.379, "structure_is_by_analogy": true}, {"formula": "KH", "space_group": "Fm-3m", "share_of_atoms": 0.222, "formation_energy_eV_per_atom": -0.292, "structure_is_from": "the Materials Project"}], "energy_above_that_mixture_meV_per_atom": 6}, "notes_on_the_results": {"notes": ["The relaxed crystal is itself among the listed phases, one built by analogy with a form of K₃ZnH₅.", "No moments survive from a start with parallel spins.", "The band gap is indirect, from Γ to a point near k = (0.13, 0, 0). At their nearest, the two edges' k-points lie 0.11 Å⁻¹ apart. The least direct gap lies at Γ. Here k is in the reciprocal axes of the conventional cell."]}, "run_times": {"relaxation_and_ground_state": ["The learned potential PET-MAD, first guess at the structure, which DFT may not use (18 atoms): 11 s on 4 vCPUs (Intel Xeon).", "r²SCAN single point, 2 runs (18 atoms): 9 s (5×5×5 k-mesh) and 11 s (75 k-points, spin-polarised) on 4 vCPUs (AMD EPYC).", "r²SCAN relaxation (18 atoms, 75 k-points, 6 steps): 8 s on 16 vCPUs (AMD EPYC).", "r²SCAN single point with band energies (18 atoms, 75 k-points, bands at 42 k-points): 6 s on 16 vCPUs (AMD EPYC).", "r²SCAN single point with band energies (18 atoms, 75 k-points, bands at 11 k-points): 9 s on 4 vCPUs (AMD EPYC).", "Together these used 6.4 vCPU-minutes."]}}